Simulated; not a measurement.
{"formula": "CaNi2Si2", "space_group": "P4/nmm", "property": "relaxed structure and formation energy", "method": {"name": "r²SCAN", "program": "dft", "known_error": "On alloys and other crystals with few anions or none in our tests, it missed measured formation enthalpies by 0.05 eV per atom and volumes by 1.5% on average. Its competing phases and elements may have used any of our builds. Put on one zero, their energies agreed within 0.13 meV per atom in nine of ten, but about one magnetic run in fifty ended in another state."}, "notes": ["A learned potential took the relaxation's first steps, and DFT finished it. No distortion of lower symmetry was looked for, except any that an order of spins or orbitals brings, so the crystal may be unstable against one.", "The hull is built from a list of measured and predicted phases of these elements, in the same method. Most of those were relaxed by a learned potential and then loosely by DFT, which in a few left the potential's cell as it was.", "In our tests the cohesive energies of 22 transition metals missed by 0.4 eV per atom on average, and a compound carries its elements' errors in proportion.", "The states at the Fermi level are averaged over about 0.1 eV.", "A label such as Ni1 counts that element's sites, in the structure's order.", "The formation energy is relative to fcc Ca, ferromagnetic fcc Ni and diamond Si."], "values": {"formation_energy_eV_per_atom": -0.633, "energy_above_hull_meV_per_atom": 20, "cohesive_energy_eV_per_atom": 4.78, "band_gap_eV": 0.0, "states_at_fermi_level_per_eV_per_atom": 0.49, "unenhanced_sommerfeld_coefficient_mJ_per_K2_per_mol_of_atoms": 1.16, "density_g_per_cm3": 4.75, "volume_Å3_per_atom": 14.93, "magnetic_order": "none", "dimensions_of_bonding": 3, "is_polar": false, "nearest_neighbours_Å": {"Ni–Si": 2.31, "Ca–Ni": 3.02}, "neighbours": {"Ca": "8 Ni (4 at 3.02 and 4 at 3.11 Å) and 8 Si (4 at 3.04 and 4 at 3.10 Å) [1 more Si at 3.60 Å]", "Ni1": "4 Si at 2.31 Å, 4 Ni at 2.79 Å and 4 Ca at 3.11 Å", "Ni2": "5 Si (4 at 2.32 and 1 at 2.38 Å) and 4 Ca at 3.02 Å", "Si1": "4 Ni at 2.32 Å, 4 Si at 2.79 Å and 4 Ca at 3.10 Å [distorted cuboctahedron]", "Si2": "5 Ni (4 at 2.31 and 1 at 2.38 Å) and 4 Ca at 3.04 Å [1 more Ca at 3.60 Å]"}, "shortest_distances_of_other_pairs_Å": {"Ca–Ca": 3.94}, "lowest_mixture_of_other_formulas": [{"formula": "CaNi3Si2", "space_group": "Imma", "share_of_atoms": 0.6, "formation_energy_eV_per_atom": -0.614, "structure_is_from": "our own calculations"}, {"formula": "CaNiSi2", "space_group": "Cmcm", "share_of_atoms": 0.4, "formation_energy_eV_per_atom": -0.613, "structure_is_by_analogy": true}], "energy_above_that_mixture_meV_per_atom": -20}, "structure": {"origin_choice": 2, "cell": {"a": 3.944, "c": 9.596}, "sites": [["Ca", "2c", 0.25, 0.25, 0.2507], ["Ni", "2a", 0.75, 0.25, 0], ["Ni", "2c", 0.25, 0.25, 0.6279], ["Si", "2b", 0.75, 0.25, 0.5], ["Si", "2c", 0.25, 0.25, 0.8754]], "relaxed_in": "r²SCAN", "before_relaxation": {"source": "a calculated one from the Alexandria database", "space_group": "P4/nmm", "origin_choice": 2, "cell": {"a": 3.954, "c": 9.748}, "sites": [["Ca", "2c", 0.25, 0.25, 0.2517], ["Ni", "2a", 0.75, 0.25, 0], ["Ni", "2c", 0.25, 0.25, 0.6291], ["Si", "2b", 0.75, 0.25, 0.5], ["Si", "2c", 0.25, 0.25, 0.8736]]}}, "notes_on_the_results": {"notes": ["The crystal lies 20 meV per atom above another structure of this formula, one from the Materials Project in space group I4/mmm. That structure has a formation energy of −0.653 eV per atom and 15.2 Å³ per atom, and is listed with 5 atoms in its primitive cell. On its own mesh of k-points, that structure's gap is zero in r²SCAN.", "No lower state came from starting with parallel or opposed spins."]}, "run_times": {"relaxation_and_ground_state": ["The learned potential PET-OMat, first guess at the structure, which DFT may not use (10 atoms): 7 s on 4 vCPUs (AMD EPYC).", "r²SCAN single point, 7 runs (10 atoms): from 10 s (64 k-points, spin-polarised) to 26 s (256 k-points, spin-polarised, light settings) on 4 vCPUs (Intel Xeon), summing to 2.2 min.", "r²SCAN single point, 3 runs (20 atoms, 128 k-points, spin-polarised, light settings): 12 to 22 s each on 16 vCPUs, summing to 54 s.", "r²SCAN relaxation (10 atoms, 256 k-points, 4 steps): 29 s on 4 vCPUs (Intel Xeon).", "r²SCAN relaxation (10 atoms, 588 k-points, 5 steps): 18 s on 16 vCPUs (Intel Xeon).", "r²SCAN single point with band energies (10 atoms, 294 k-points, bands at 156 k-points): 15 s on 16 vCPUs (Intel Xeon).", "Together these used 35 vCPU-minutes."]}}